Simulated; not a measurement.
{"formula": "LuVO4", "space_group": "I4_1/amd", "property": "the electronic and static permittivities, Born charges and optical vibrations at Γ", "method": {"name": "the dielectric response, starting from the crystal as relaxed in PBE0", "program": "our DFT code", "run_in": "PBE0", "as_run": ["Our DFT code calculated the response to a field and the vibrations at Γ by perturbation theory in PBE0, for the relaxed crystal. The force constants come from a coarser k-mesh than usual, and are corrected by the change that r²SCAN shows between the two."], "by_quantity": ["birefringence: PBE0, of the electrons alone, at long wavelengths; in size", "refractive index: PBE0, of the electrons alone, at long wavelengths"], "in_general": "Perturbation theory gives the electronic permittivity and, except in most magnets, the Born charges. Where it can't take the ground state's functional, another stands in. Harmonic vibrations give the ions' part. Against measurements, r²SCAN's electronic permittivity was typically 5% off (HSE06's 2%), at worst 31% high or 66% low, and the top frequency 3%. Across 120 crystals, r²SCAN's static permittivity was typically 4% off below 20, and 21% above. Our DFT code gives the electrons' response and force constants. A repeat uses VASP. Our own scripts take slopes where runs give only forces or Berry phases, impose symmetry and sum rules, find the modes, and apply Gonze and Lee's formulas."}, "notes": ["Our DFT code calculated the response to a field and the vibrations at Γ by perturbation theory in PBE0, for the relaxed crystal. The force constants come from a coarser k-mesh than usual, and are corrected by the change that r²SCAN shows between the two."], "structure": {"origin_choice": 2, "cell": {"a": 7.035, "c": 6.209}, "sites": [["Lu", "4a", 0, 0.75, 0.125], ["V", "4b", 0, 0.25, 0.375], ["O", "16h", 0, 0.0647, 0.2009]], "relaxed_in": "PBE0", "starting_structure": "a measured one from the Crystallography Open Database"}, "values": {"electronic_permittivity": 3.82, "static_permittivity": 11.7, "refractive_index": 1.955, "birefringence": 0.167, "lowest_optical_vibration_at_Γ_in_cm⁻¹": 106, "highest_vibration_at_Γ_without_the_longitudinal_shift_in_cm⁻¹": 947, "highest_vibration_at_Γ_with_the_longitudinal_shift_in_cm⁻¹": 996}, "notes_on_the_results": {"notes": ["Electronic permittivity ε∞, with the ions held: 3.60 in the plane of a and b and 4.26 along c, with a mean of 3.82. Well below the gap and above the vibrations, the mean gives a refractive index of 1.955, and the birefringence is 0.167, with the higher index for a field along c.", "Born charges in e, as means over directions: Lu +4.30, V +4.03 (principal values +3.58, +3.58 and +4.93), O −2.08 (principal values −3.95, −1.47 and −0.83).", "Static permittivity, with the ions free and the cell held: 9.43 in the plane of a and b and 16.4 along c, with a mean of 11.7. Of the 7.92 that the ions add to the mean, 3.43 comes from the vibration at 187 cm⁻¹ (kinetic energy 50% O, 37% Lu and 12% V), 2.50 from that at 177 cm⁻¹ (35% Lu, 34% O and 31% V) and 0.99 from that at 806 cm⁻¹ (67% O and 33% V). The polar vibrations' mean frequency, weighted by what each adds and taken over inverse squares, is 206 cm⁻¹.", "Optical vibrations at Γ, without the longitudinal shift, run from 106 to 947 cm⁻¹, and number 33. The lowest one's kinetic energy is 87% Lu, and the highest one's 100% O. With the field that a long polar wave brings, the highest frequency in any direction is 996 cm⁻¹, and that vibration's kinetic energy is 66% O and 34% V."]}, "run_times": {"this_calculation": ["Our DFT code, PBE0 DFPT Γ-point phonons with their ground state (12 atoms, 32 k-points): 3.9 min on 16 vCPUs (AMD EPYC).", "Our DFT code, r²SCAN DFPT Γ-point phonons with their ground state (12 atoms, 32 k-points): 27 s on 4 vCPUs (AMD EPYC).", "Our DFT code, r²SCAN DFPT Γ-point phonons with their ground state (12 atoms, 4×4×4 k-mesh): 18 s on 16 vCPUs (Intel Xeon).", "Our DFT code, PBE0 single point (12 atoms, 3×3×3 k-mesh): 8 s on 16 vCPUs (AMD EPYC).", "Our DFT code, PBE0 DFPT permittivity and Born charges with their ground state (12 atoms, 3×3×3 k-mesh): 2.0 min on 16 vCPUs (Intel Xeon).", "Together these used 1.7 vCPU-hours."]}}